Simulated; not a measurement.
{"formula": "RhIrO4", "space_group": "I4_1md", "property": "magnetic ground state among collinear orders", "method": {"name": "r²SCAN", "program": "dft", "known_error": "On oxides and halides that come out as metals without a U in our tests, it told rightly whether a magnet has a net moment or is an antiferromagnet in 25 of 44, and gave moments to 32 of 38 that have no magnetic order. Its competing phases and elements may have used any of our builds. Put on one zero, their energies agreed within 0.13 meV per atom in nine of ten, but about one magnetic run in fifty ended in another state."}, "notes": ["The values leave out spin–orbit coupling."], "structure": {"cell": {"a": 6.35, "c": 6.245}, "sites": [["Rh", "4a", 0, 0, 0], ["Ir", "4a", 0, 0, 0.498], ["O", "8b", 0, 0.1911, 0.2505], ["O", "8b", 0, 0.1942, 0.7473]], "relaxed_in": "r²SCAN", "starting_structure": "a calculated one from the Open Quantum Materials Database"}, "values": {"magnetic_order": "none", "kind_of_order_is_decided_in_this_method": true, "net_moment_μB_per_formula_unit": 0.0}, "ground_state": {"method": "r²SCAN", "program": "dft", "energy_above_hull_meV_per_atom": 6}, "notes_on_the_results": {"notes": ["The crystal lies 6 meV per atom above another structure of this formula, one from OQMD in space group Cmmm.", "No lower state came from starting with parallel or opposed spins. The first, coarse run had moments, which died in the relaxation."]}}